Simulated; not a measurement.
{"material": "amorphous P₁₃S₆₃Se₂₄", "family": "infrared chalcogenide glasses", "design": {"base": "S", "second": "P", "second_percent": 13, "third": "Se", "third_percent": 24, "fourth": null, "fourth_percent": 0}, "nominal_atomic_percent": {"P": 13.0, "S": 63.0, "Se": 24.0}, "method": "A learned potential (a NEP) cooled 6 melts of about 100 atoms (starting temperature 1200 K) at 0.7 K/ps, under 0.3 GPa, and another, PET-MAD, annealed them. r²SCAN+rVV10 then relaxed each glass's atoms and volume at 0 K. The melts were cooled under a load, which was chosen to bring six trial glasses near their measured densities. So fast a quench leaves more disorder than a real glass has, and the composition may really crystallise or unmix. The cells were relaxed in r²SCAN+rVV10 at one k-point, without spin, first by VASP and then more tightly by our DFT code, which moved a cell's atoms by up to 2.24 Å. The density, the neighbours, the spectrum and HSE06's levels are our DFT code's, of the cells as it left them. The moduli, the formation energy and any dielectric constant are VASP's, of the cells as VASP had left them. A cell counts as relaxed if no force is over 0.15 eV/Å. A learned potential proposes how the ions follow a strain or a field, and directions in which it slides are pinned. That can leave one cell's modulus a fifth too high. The moduli are Voigt's averages, an upper bound. Neighbours are counted within 0.4 Å of the sum of their covalent radii but not across four-membered rings, and their means are over the atoms. The mean bond length averages each kind of bond's median. The formation energy is from the elements' crystals and molecules, whose runs had their own cutoff and k-meshes, with no correction. The electrons' responses are plain r²SCAN's. The spectrum is our DFT code's, of independent electrons on a 2×2×2 mesh, with the empty bands raised by HSE06's shift. Tauc's line is fitted where α is 100,000 to 400,000 per cm. The index is at 1550 nm, from that spectrum alone. The index leaves out the defects' absorption, below the Tauc gap or under 0.25 eV in r²SCAN. From that cut up to the foot of the range of Tauc's fit, or to 0.2 eV above the cut if that is higher, ε₂ is capped by a curve of Tauc's form, (1 − cut/E)², which is scaled to meet the spectrum there, so that ε₂ falls to zero with no step. That shape is a choice. The index's standard error holds the cut and the cap still. A nearly gapless cell's index can be a fifth from the others'. The gap between a cell's HSE06 levels is left out where its gap at Γ in r²SCAN+rVV10 is under 0.25 eV, as such a cell may have a lower state with spin.", "check_against_measurements": {"summary": "Against measurements on chalcogenide films and glasses, this method's mean error, and its root-mean-square error in a change, were: density 3% low and 4% (32 cases, and 1 with no value); Young's modulus 14% low and 20% (32 cases); index 7% high and 11% (18 cases); dielectric constant κ 4% high and 24% (8 cases, and 2 with no value); Tauc gap 22% low and 29% (27 cases). Over amorphous materials of all sorts, they were 1% high and 2% for 50 bond lengths, and 1% high and 13% for 53 coordination numbers. Between like materials the Tauc gap did no better than predicting no change. There were too few cases to judge dielectric constant κ. No formation energy or thermal conductivity was compared. The check didn't have the cap on the spectrum, or our DFT code's relaxation, spectra and levels, so the errors with those are untested.", "properties": {"density": {"bar": "met", "least_change_taken_as_resolved": "10%"}, "Young's modulus": {"bar": "missed, with an error in a change of 20%, against a bar of 13% and 44% for predicting no change", "least_change_taken_as_resolved": "22%"}, "refractive index": {"bar": "missed, with an error in a change of 11%, against a bar of 3.5% and 22% for predicting no change", "least_change_taken_as_resolved": "13%"}, "mean bond length": {"bar": "missed, with an error in a change of 2.7% among films, against a bar of 2% and 22% for predicting no change", "least_change_taken_as_resolved": "4%"}, "mean coordination number": {"bar": "missed, with an error in a change of 13% (15% among films), against a bar of 10% and 69% for predicting no change", "least_change_taken_as_resolved": "17%"}}, "failed": {"Tauc gap, between like materials": "an error in a change of 29%, against a bar of 9% and 24% for predicting no change"}}, "density_g_per_cm3": {"mean": 2.555, "standard_error": 0.023, "cells": 6}, "youngs_modulus_gpa": null, "refractive_index": {"mean": 2.225, "standard_error": 0.021, "cells": 6}, "static_dielectric_constant": {"mean": 5.753, "standard_error": 0.305, "cells": 2}, "tauc_gap_ev": {"mean": 2.087, "standard_error": 0.052, "cells": 6}, "mean_coordination": {"mean": 2.129, "standard_error": 0.004, "cells": 6}, "mean_bond_length_angstrom": {"mean": 2.157, "standard_error": 0.001, "cells": 6}, "formation_energy_ev_per_atom": {"mean": 0.02, "standard_error": 0.003, "cells": 6}, "reuss_lower_bound_on_youngs_modulus_gpa": null, "neighbours": {"P": {"P": {"number": 0.026, "median_distance_angstrom": 2.332}, "S": {"number": 3.026, "median_distance_angstrom": 2.121}, "Se": {"number": 0.718, "median_distance_angstrom": 2.292}}, "S": {"P": {"number": 0.621, "median_distance_angstrom": 2.121}, "S": {"number": 0.805, "median_distance_angstrom": 2.058}, "Se": {"number": 0.429, "median_distance_angstrom": 2.215}}, "Se": {"P": {"number": 0.386, "median_distance_angstrom": 2.292}, "S": {"number": 1.124, "median_distance_angstrom": 2.215}, "Se": {"number": 0.455, "median_distance_angstrom": 2.352}}}, "spectrum": {"note": "Near and below the gap it includes the defect states that so fast a quench leaves. There one cell's transition can dominate, and so coarse a mesh can exaggerate it.", "photon_energy_ev": [1.1, 1.6, 2.1, 2.6, 3.1, 3.6, 4.1, 4.6, 5.1], "epsilon_2": [0.316, 0.177, 0.213, 0.865, 2.555, 4.399, 5.327, 5.706, 5.437]}, "each_cells_hse06_gap_between_levels_at_gamma_ev": [1.194, 2.514, null, 1.538, 2.407, 1.897], "hse06_shift_of_the_spectrum_ev": 0.64, "each_cells_refractive_index": [2.196, 2.187, 2.267, 2.26, 2.154, 2.285], "notes_on_the_results": {"why_null": "Values of youngs_modulus_gpa and reuss_lower_bound_on_youngs_modulus_gpa that aren't known to be sound are left out.", "remarks": ["Cell 1 gave no response to a field. As VASP had left it, its gap in r²SCAN is under 0.25 eV, which is too narrow for a finite field.", "Cell 3 gave no response to a field. As VASP had left it, its gap in r²SCAN is under 0.25 eV, which is too narrow for a finite field.", "HSE06's highest filled and lowest empty levels at Γ may be a defect's.", "HSE06's shift is how much further apart it puts the six levels on each side of the gap, on average, than r²SCAN does.", "Tauc's line is fitted to the cells' mean r²SCAN spectrum of independent electrons, raised by HSE06's shift, where α is 100,000 to 400,000 cm⁻¹.", "The cells that have a spectrum have a mean density of 2.555 g/cm³.", "The index depends on the place and the shape of its cut. With a linear ramp from 0.2 eV below the cut to 0.2 eV above it, in place of the cap, it would be 2.230."]}, "run_times": ["melt and quench on a learned NEP in LAMMPS, and an anneal on PET-MAD-S 1.6, 6 runs (98 to 105 atoms): 1,121 to 1,581 s each on 4 vCPUs (AMD EPYC).", "r²SCAN+rVV10 relaxation in our DFT code, 6 runs (98 to 105 atoms): 104 to 571 s each on 8 vCPUs (AMD EPYC, Intel Xeon).", "r²SCAN optical spectrum and HSE06 levels in our DFT code, 6 runs (98 to 105 atoms): 93 to 148 s each on 16 vCPUs (AMD EPYC, Intel Xeon)."]}